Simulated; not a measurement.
{"formula": "YbB2C", "space_group": "P4_2/mbc", "property": "orbital make-up of the electronic states", "method": {"name": "r²SCAN, with Löwdin's projections of the states", "program": "our DFT code", "known_error": "In our tests on 61 crystals, our DFT code and VASP agreed within 0.05 eV on a centre and 1 point on a share nine times in ten, but another choice of orbitals often changes a share by 10 to 60% of itself, and typically moves a centre by 0.1 eV, or by 0.3 for an early metal's d and 0.7 for a metal's p."}, "notes": ["Our DFT code projects the states on free atoms' orbitals, made orthogonal by Löwdin's method, and our own script averages over energy, so counts and shares are approximate.", "A shell's centre is the mean energy of the middle 80% of its filled states, over all its element's atoms, and its marks are the means around their 10% and 90% points. Its count includes its share of the bonds, so a formally empty shell has one too.", "Energies are from the Fermi level, and states are counted down to −12 eV, or −17 for Yb 5d, B 2p and C 2p. A shell may have gaps between its marks, so its centre is a mean and needn't be a level. Weight in a distant band can pull a mark far out, and the centre too.", "Densities of states are of both spins, and are converged to about 5%, except beside narrow peaks and in dips. Those at the Fermi level are averaged over about 0.1 eV, so beside a steep edge they take in its tail.", "The rest of the states lies in shells that aren't named, such as most elements' outer s, or in no orbital, as between the atoms. Most metals' empty p shells aren't projected on, so their neighbours' counts and shares take in part of that weight.", "The d shell of Yb is wide enough to take in part of the neighbours' states, so its weight in the filled states and at the Fermi level can be too high.", "These states are calculated without spin–orbit coupling, which would split Yb 4f.", "The remaining notes are on the crystal's structure and ground state.", "A real form can lie above another if it is made at high pressure or temperature. DFT can also misrank two forms, as r²SCAN puts rutile above anatase, and hcp Co above bcc.", "r²SCAN binds trivalent Yb too weakly, by about 0.6 eV for each Yb atom beyond its usual error, and divalent YbCl₂ by 0.4, in our tests against measurement. It also puts Yb's filled 4f levels too high, which narrows the gap of a compound of divalent Yb or closes it."], "caution": "The crystal's structure or ground state is in some doubt; see the notes after the results.", "values": {"filled_shells": {"Yb 5d": {"electrons_per_atom": 1.7, "centre_eV": null, "lower_mark_eV": null, "upper_mark_eV": -0.6}, "Yb 4f": {"electrons_per_atom": 13.5, "centre_eV": -0.82, "lower_mark_eV": -1.3, "upper_mark_eV": -0.4}, "B 2p": {"electrons_per_atom": 2.3, "centre_eV": -4.68, "lower_mark_eV": null, "upper_mark_eV": -1.1}, "C 2p": {"electrons_per_atom": 3.3, "centre_eV": -4.82, "lower_mark_eV": -9.3, "upper_mark_eV": -1.4}}, "states_at_the_fermi_level_per_eV_per_atom": 0.4, "mean_states_per_eV_per_atom_in_ranges_from_the_fermi_level": {"−1.5 to 0 eV": 2.37, "−0.3 to 0 eV": 0.82, "0 to 0.3 eV": 0.43, "0 to 1.5 eV": 0.23}, "shares_at_the_fermi_level_percent": {"Yb 4f": 70, "B 2p": 12, "Yb 5d": 11, "C 2p": 6, "the rest": 1}, "states_at_the_fermi_level_per_eV_per_atom_of_its_element": {"Yb 5d": 0.17, "Yb 4f": 1.11, "B 2p": 0.1, "C 2p": 0.091}}, "structure": {"cell": {"a": 6.74, "c": 7.372}, "sites": [["Yb", "8g", 0.1886, 0.6886, 0.25], ["B", "8h", 0.0343, 0.1504, 0], ["B", "8h", 0.0949, 0.4035, 0], ["C", "8h", 0.1781, 0.9585, 0]], "relaxed_in": "r²SCAN", "starting_structure": "a calculated one from the Materials Project"}, "ground_state": {"method": "r²SCAN", "program": "our DFT code", "energy_above_hull_meV_per_atom": 13, "magnetic_order": "antiferromagnetic"}, "notes_on_the_results": {"notes": ["Part of Yb 5d lies far down, among the s bands, which pull its lower mark down to −13.0 eV, and can pull its centre too, which comes out at −4.95 eV, so neither is given as a value.", "Part of B 2p lies far down, among the s bands, which pull its lower mark down to −11.1 eV, so that isn't given as a value.", "Within 1.5 eV of the Fermi level the density of states, per eV and atom and averaged over about 0.1 eV, is highest (7.23) at −0.95 eV. It stays above half of that from −1.08 to −0.78 eV. Within 1.5 eV of the Fermi level it is lowest (0.092) at +1.00 eV.", "The remaining notes are on the crystal's structure and ground state.", "The crystal lies 13 meV per atom above another structure of this formula, one built by analogy with a form of LuB₂C, in space group Pbam.", "Only some starts reach its moments, and DFT often gives such a metal moments that the real one lacks, so this one's may not be real.", "Spin–orbit coupling takes the ground state's density of states at the Fermi level from 0.40 to 0.70 per eV per atom. So large a change may come from a sharp peak, and is then unreliable."]}, "run_times": {"this_property": ["Our DFT code, r²SCAN single point with density of states (32 atoms, 180 k-points, 900-point k-mesh for the density of states, spin-polarised): 4.5 min on 16 vCPUs (AMD EPYC)."]}}